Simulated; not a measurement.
{"material": "In₀.₂₅Al₀.₅Ga₀.₂₅N/Al₀.₆₈₇₅Ga₀.₃₁₂₅N on GaN(0001)", "family": "junctions of wurtzite nitrides and oxides", "design": {"substrate": "GaN", "face": "0001", "first": "In0.25Al0.5Ga0.25N", "second": "Al0.6875Ga0.3125N"}, "junction": "In₀.₂₅Al₀.₅Ga₀.₂₅N/Al₀.₆₈₇₅Ga₀.₃₁₂₅N on GaN(0001)", "substrate": "GaN", "face": "0001", "method": "VASP 6.6.1, with our DFT code for larger cells. Each layer is strained to the substrate's lattice and relaxed in r²SCAN+rVV10. Its band edges are HSE06's, plus the shift that spin–orbit coupling gives the valence edge in r²SCAN. A superlattice of the two, relaxed in r²SCAN, lines them up. An alloy's conduction edge is the centre of its lowest unfolded valley. For the first layer, our DFT code then relaxed the small cell and several random ones of 256 atoms in r²SCAN+rVV10, under the same strain, and calculated their levels in HSE06. The random cells' mean edges take the place of the small cell's. They are lined up with that cell by the mean potential at their atoms. The two programs' energies are matched at the small cell's highest filled and lowest empty levels, and our DFT code's unfolded weights are scaled to match VASP's in the small cell. The superlattice, the spin–orbit shift and the structures that are shown are the small cell's.", "check_against_measurements": {"summary": "Against ten measured wurtzite junctions, all with GaN or ZnO as one side, changes in the barrier for holes were worse than predicting none. That comes from ScAlN on GaN, which missed a second-hand value (Jin et al., 2020, as quoted by Lonergan et al., 2026) by 0.79 eV. Our DFT code gives the same barrier within 0.01, and the cause is unchecked. Scandium was left out of these rules after that was seen. The other nine missed by 0.07 on average, where their measured barriers average only 0.11 and none is over 0.25, so they miss the bar too. Of four barriers for electrons, two came out at about half the measured value, and one at over twice it. Larger barriers are unchecked, and the gaps weren't scored.", "properties": {"barrier for electrons": {"bar": "missed, with only four measured junctions against the six needed, which were 0.18 eV off on barriers that average 0.33", "least_change_taken_as_resolved": "0.35 eV"}, "barrier for holes": {"bar": "missed, with an error in a change of 0.25 eV, or 0.09 without one junction with scandium, where predicting no change has 0.17 and the bar is half of that", "least_change_taken_as_resolved": "0.35 eV"}}, "failed": {"barrier for holes, counting one junction with scandium, which was then left out of the family": "an error in a change of 0.25 eV, against a bar of 0.09 and 0.17 for predicting no change"}}, "limits": "The atoms are at rest and the interfaces abrupt. Each layer is taken as coherent and uniform, whether or not it could be grown so. This method's gaps are mostly too small, by up to about 0.3 eV in cubic III–V compounds, 0.5 in cubic II–VI ones and 0.9 in ZnO, so it can close a narrow gap that is really open. On this polar face the layers' polarisation gives them fields. The barriers are the steps at the interfaces, without those. In the first layer, the small cell lines indium up in a chain, which tends to lift and split its top valence levels. That is why the edges are from larger cells. The splitting and the structures that are shown, the superlattice's too, have the chain, and aren't the random alloy's. The random cells' standard errors are only from the scatter between them, and their edges aren't known to have converged with their size. In the first layer, the highest level of some random cells is a tail state with little of Γ's weight, and their band itself lies lower. The alloy of the second layer has only its small cell. An alloy's small cell can split its top valence bands without any strain, which lifts its valence edge. The small cell also mixes the valleys, so the conduction edge can lie 0.3 eV or more above the cell's lowest level, and is then uncertain by about 0.1. The line-up is the mean over two cuts of the alloy's cell, of which the first is shown. The check against measurements was made without the larger cells, so it doesn't test that step.", "definition": "A barrier is the step in energy that a carrier meets in passing from the first layer into the second, as the mean of the superlattice's two interfaces. For electrons it is the second layer's conduction edge less the first's, and for holes the first layer's valence edge less the second's.", "barriers_eV": {"HSE06": {"electrons": 1.048, "holes": 0.277}, "HSE06 with spin–orbit coupling": {"electrons": 1.048, "holes": 0.274}}, "alignment_as_calculated": "of type I, with both carriers in the first layer, though its smaller barrier is near enough to zero for the method's error to change the type", "fields_along_0001_in_the_superlattices_layers_MV_per_cm": [-4.1, 4.8], "first_layer": {"material": "In0.25Al0.5Ga0.25N", "cell": "one special quasirandom structure of 32 atoms, and 12 random cells of 256 for its edges", "unstrained_a_by_Vegards_law_A": 3.232, "mean_strain_in_plane_percent": -1.55, "strain_along_growth_axis_percent": 1.38, "mean_tensile_stress_in_plane_GPa": -5.8, "mean_bond_lengths_A": {"Al–N": 1.903, "Ga–N": 1.95, "In–N": 2.095}, "band_gap_eV": {"HSE06": 3.122, "HSE06 with spin–orbit coupling": 3.125}, "standard_errors_of_the_random_cells_mean_eV": {"valence_edge": 0.016, "conduction_edge": 0.005, "gap": 0.018}, "small_cells_HSE06_valleys_above_its_own_conduction_edge_eV": {"Γ": [0.0], "U": [2.04, 1.98, 2.01], "K": [2.59], "M": [3.05, 2.93, 2.94]}, "small_cells_r2SCAN_splitting_of_top_two_valence_bands_by_strain_and_its_low_symmetry_eV": 0.097, "small_cells_own_highest_level_above_the_valence_edge_eV": 0.231, "structure_before_relaxing": {"cell_A": [[6.364, 0.0, 0.0], [-3.182, 5.511, 0.0], [0.0, 0.0, 10.516]], "symbols": ["In", "N", "Al", "N", "Ga", "N", "Al", "N", "Ga", "N", "Al", "N", "In", "N", "Al", "N", "In", "N", "Ga", "N", "Al", "N", "Al", "N", "Ga", "N", "In", "N", "Al", "N", "Al", "N"], "positions_A": [[0.0, 1.837, 1.314], [0.0, 1.837, 3.286], [1.591, 0.919, 3.943], [1.591, 0.919, 0.657], [0.0, 1.837, 6.572], [0.0, 1.837, 8.544], [1.591, 0.919, 9.201], [1.591, 0.919, 5.915], [-1.591, 4.593, 1.314], [-1.591, 4.593, 3.286], [0.0, 3.674, 3.943], [0.0, 3.674, 0.657], [-1.591, 4.593, 6.572], [-1.591, 4.593, 8.544], [0.0, 3.674, 9.201], [0.0, 3.674, 5.915], [3.182, 1.837, 1.314], [3.182, 1.837, 3.286], [4.773, 0.919, 3.943], [4.773, 0.919, 0.657], [3.182, 1.837, 6.572], [3.182, 1.837, 8.544], [4.773, 0.919, 9.201], [4.773, 0.919, 5.915], [1.591, 4.593, 1.314], [1.591, 4.593, 3.286], [3.182, 3.674, 3.943], [3.182, 3.674, 0.657], [1.591, 4.593, 6.572], [1.591, 4.593, 8.544], [3.182, 3.674, 9.201], [3.182, 3.674, 5.915]]}, "structure_after_relaxing": {"cell_A": [[6.364, 0.0, 0.0], [-3.182, 5.511, 0.0], [0.0, 0.0, 10.561]], "symbols": ["In", "N", "Al", "N", "Ga", "N", "Al", "N", "Ga", "N", "Al", "N", "In", "N", "Al", "N", "In", "N", "Ga", "N", "Al", "N", "Al", "N", "Ga", "N", "In", "N", "Al", "N", "Al", "N"], "positions_A": [[-0.017, 1.824, 1.362], [0.025, 1.85, 3.501], [1.604, 0.917, 4.015], [1.574, 0.831, 0.491], [0.025, 1.858, 6.593], [0.004, 1.85, 8.587], [1.582, 0.916, 9.206], [1.637, 1.033, 5.9], [-1.578, 4.611, 1.253], [-1.467, 4.676, 3.276], [0.017, 3.702, 3.953], [0.003, 3.756, 0.555], [-1.552, 4.592, 6.663], [-1.592, 4.579, 8.763], [0.007, 3.676, 9.237], [0.146, 3.662, 5.848], [3.195, 1.815, 1.304], [3.161, 1.711, 3.412], [4.761, 0.892, 4.064], [4.786, 0.813, 0.431], [3.166, 1.829, 6.658], [3.167, 1.83, 8.579], [4.769, 0.901, 9.135], [4.74, 0.888, 6.051], [1.575, 4.613, 1.244], [1.464, 4.647, 3.214], [3.167, 3.705, 4.005], [3.174, 3.774, 0.565], [1.579, 4.577, 6.659], [1.569, 4.575, 8.561], [3.158, 3.677, 9.216], [3.06, 3.603, 6.12]]}}, "second_layer": {"material": "Al0.6875Ga0.3125N", "cell": "one special quasirandom structure of 32 atoms", "unstrained_a_by_Vegards_law_A": 3.127, "mean_strain_in_plane_percent": 1.76, "strain_along_growth_axis_percent": -0.78, "mean_tensile_stress_in_plane_GPa": 8.1, "mean_bond_lengths_A": {"Al–N": 1.91, "Ga–N": 1.959}, "band_gap_eV": {"HSE06": 4.448, "HSE06 with spin–orbit coupling": 4.447}, "HSE06_valleys_above_conduction_edge_eV": {"Γ": [0.0], "U": [1.41, 1.42, 1.42], "K": [1.91], "M": [2.0, 2.0, 2.01]}, "r2SCAN_splitting_of_top_two_valence_bands_by_strain_and_the_cells_low_symmetry_eV": 0.173, "structure_before_relaxing": {"cell_A": [[6.364, 0.0, 0.0], [-3.182, 5.511, 0.0], [0.0, 0.0, 9.967]], "symbols": ["Al", "N", "Al", "N", "Al", "N", "Ga", "N", "Al", "N", "Al", "N", "Al", "N", "Ga", "N", "Al", "N", "Ga", "N", "Al", "N", "Ga", "N", "Ga", "N", "Al", "N", "Al", "N", "Al", "N"], "positions_A": [[0.0, 1.837, 1.246], [0.0, 1.837, 3.115], [1.591, 0.919, 3.738], [1.591, 0.919, 0.623], [0.0, 1.837, 6.229], [0.0, 1.837, 8.098], [1.591, 0.919, 8.721], [1.591, 0.919, 5.607], [-1.591, 4.593, 1.246], [-1.591, 4.593, 3.115], [0.0, 3.674, 3.738], [0.0, 3.674, 0.623], [-1.591, 4.593, 6.229], [-1.591, 4.593, 8.098], [0.0, 3.674, 8.721], [0.0, 3.674, 5.607], [3.182, 1.837, 1.246], [3.182, 1.837, 3.115], [4.773, 0.919, 3.738], [4.773, 0.919, 0.623], [3.182, 1.837, 6.229], [3.182, 1.837, 8.098], [4.773, 0.919, 8.721], [4.773, 0.919, 5.607], [1.591, 4.593, 1.246], [1.591, 4.593, 3.115], [3.182, 3.674, 3.738], [3.182, 3.674, 0.623], [1.591, 4.593, 6.229], [1.591, 4.593, 8.098], [3.182, 3.674, 8.721], [3.182, 3.674, 5.607]]}, "structure_after_relaxing": {"cell_A": [[6.364, 0.0, 0.0], [-3.182, 5.511, 0.0], [0.0, 0.0, 9.993]], "symbols": ["Al", "N", "Al", "N", "Al", "N", "Ga", "N", "Al", "N", "Al", "N", "Al", "N", "Ga", "N", "Al", "N", "Ga", "N", "Al", "N", "Ga", "N", "Ga", "N", "Al", "N", "Al", "N", "Al", "N"], "positions_A": [[0.004, 1.838, 1.248], [0.035, 1.859, 3.147], [1.593, 0.918, 3.724], [1.591, 0.915, 0.702], [0.007, 1.839, 6.196], [0.006, 1.837, 8.085], [1.591, 0.915, 8.723], [1.594, 0.917, 5.628], [-1.595, 4.59, 1.248], [-1.594, 4.591, 3.158], [-0.006, 3.674, 3.734], [-0.038, 3.655, 0.682], [-1.594, 4.593, 6.197], [-1.627, 4.575, 8.096], [-0.005, 3.675, 8.713], [-0.002, 3.676, 5.637], [3.179, 1.844, 1.236], [3.146, 1.863, 3.136], [4.77, 0.925, 3.737], [4.774, 0.959, 0.686], [3.175, 1.842, 6.21], [3.176, 1.878, 8.107], [4.773, 0.921, 8.711], [4.77, 0.919, 5.693], [1.598, 4.586, 1.238], [1.593, 4.552, 3.193], [3.187, 3.672, 3.738], [3.223, 3.655, 0.626], [1.593, 4.585, 6.208], [1.626, 4.57, 8.112], [3.186, 3.674, 8.714], [3.184, 3.672, 5.634]]}}, "superlattice_before_relaxing": {"cell_A": [[6.364, 0.0, 0.0], [-3.182, 5.511, 0.0], [0.0, 0.0, 30.832]], "symbols": ["In", "N", "Al", "N", "Ga", "N", "Al", "N", "Ga", "N", "Al", "N", "In", "N", "Al", "N", "In", "N", "Ga", "N", "Al", "N", "Al", "N", "Ga", "N", "In", "N", "Al", "N", "Al", "N", "In", "N", "Al", "N", "Ga", "N", "Al", "N", "In", "N", "Ga", "N", "Ga", "N", "In", "N", "Al", "N", "Al", "N", "Al", "N", "Ga", "N", "Al", "N", "Al", "N", "Al", "N", "Ga", "N", "Al", "N", "Ga", "N", "Al", "N", "Ga", "N", "Ga", "N", "Al", "N", "Al", "N", "Al", "N", "Al", "N", "Al", "N", "Al", "N", "Al", "N", "Al", "N", "Ga", "N", "Ga", "N", "Al", "N"], "positions_A": [[-0.017, 1.824, 1.362], [0.025, 1.85, 3.501], [1.604, 0.917, 4.015], [1.574, 0.831, 0.491], [0.025, 1.858, 6.593], [0.004, 1.85, 8.587], [1.582, 0.916, 9.206], [1.637, 1.033, 5.9], [-1.578, 4.611, 1.253], [-1.467, 4.676, 3.276], [0.017, 3.702, 3.953], [0.003, 3.756, 0.555], [-1.552, 4.592, 6.663], [-1.592, 4.579, 8.763], [0.007, 3.676, 9.237], [0.146, 3.662, 5.848], [3.195, 1.815, 1.304], [3.161, 1.711, 3.412], [4.761, 0.892, 4.064], [4.786, 0.813, 0.431], [3.166, 1.829, 6.658], [3.167, 1.83, 8.579], [4.769, 0.901, 9.135], [4.74, 0.888, 6.051], [1.575, 4.613, 1.244], [1.464, 4.647, 3.214], [3.167, 3.705, 4.005], [3.174, 3.774, 0.565], [1.579, 4.577, 6.659], [1.569, 4.575, 8.561], [3.158, 3.677, 9.216], [3.06, 3.603, 6.12], [-0.017, 1.824, 11.923], [0.025, 1.85, 14.062], [1.604, 0.917, 14.577], [1.574, 0.831, 11.052], [-1.578, 4.611, 11.814], [-1.467, 4.676, 13.837], [0.017, 3.702, 14.515], [0.003, 3.756, 11.117], [3.195, 1.815, 11.866], [3.161, 1.711, 13.973], [4.761, 0.892, 14.626], [4.786, 0.813, 10.992], [1.575, 4.613, 11.806], [1.464, 4.647, 13.776], [3.167, 3.705, 14.566], [3.174, 3.774, 11.126], [0.004, 1.838, 17.09], [0.035, 1.859, 18.989], [1.593, 0.918, 19.566], [1.591, 0.915, 16.544], [0.007, 1.839, 22.038], [0.006, 1.837, 23.927], [1.591, 0.915, 24.565], [1.594, 0.917, 21.47], [-1.595, 4.59, 17.09], [-1.594, 4.591, 19.0], [-0.006, 3.674, 19.576], [-0.038, 3.655, 16.524], [-1.594, 4.593, 22.039], [-1.627, 4.575, 23.938], [-0.005, 3.675, 24.555], [-0.002, 3.676, 21.479], [3.179, 1.844, 17.078], [3.146, 1.863, 18.978], [4.77, 0.925, 19.579], [4.774, 0.959, 16.528], [3.175, 1.842, 22.052], [3.176, 1.878, 23.949], [4.773, 0.921, 24.553], [4.77, 0.919, 21.535], [1.598, 4.586, 17.08], [1.593, 4.552, 19.035], [3.187, 3.672, 19.58], [3.223, 3.655, 16.468], [1.593, 4.585, 22.05], [1.626, 4.57, 23.954], [3.186, 3.674, 24.556], [3.184, 3.672, 21.476], [0.004, 1.838, 27.084], [0.035, 1.859, 28.982], [1.593, 0.918, 29.559], [1.591, 0.915, 26.537], [-1.595, 4.59, 27.083], [-1.594, 4.591, 28.993], [-0.006, 3.674, 29.569], [-0.038, 3.655, 26.517], [3.179, 1.844, 27.072], [3.146, 1.863, 28.971], [4.77, 0.925, 29.572], [4.774, 0.959, 26.521], [1.598, 4.586, 27.073], [1.593, 4.552, 29.028], [3.187, 3.672, 29.573], [3.223, 3.655, 26.462]]}, "superlattice_after_relaxing": {"cell_A": [[6.364, 0.0, 0.0], [-3.182, 5.511, 0.0], [0.0, 0.0, 30.832]], "symbols": ["In", "N", "Al", "N", "Ga", "N", "Al", "N", "Ga", "N", "Al", "N", "In", "N", "Al", "N", "In", "N", "Ga", "N", "Al", "N", "Al", "N", "Ga", "N", "In", "N", "Al", "N", "Al", "N", "In", "N", "Al", "N", "Ga", "N", "Al", "N", "In", "N", "Ga", "N", "Ga", "N", "In", "N", "Al", "N", "Al", "N", "Al", "N", "Ga", "N", "Al", "N", "Al", "N", "Al", "N", "Ga", "N", "Al", "N", "Ga", "N", "Al", "N", "Ga", "N", "Ga", "N", "Al", "N", "Al", "N", "Al", "N", "Al", "N", "Al", "N", "Al", "N", "Al", "N", "Al", "N", "Ga", "N", "Ga", "N", "Al", "N"], "positions_A": [[0.015, 1.839, 1.403], [0.031, 1.851, 3.548], [1.605, 0.921, 4.061], [1.582, 0.81, 0.52], [0.018, 1.859, 6.618], [-0.003, 1.852, 8.61], [1.578, 0.92, 9.205], [1.634, 1.037, 5.944], [-1.567, 4.613, 1.321], [-1.462, 4.679, 3.34], [0.02, 3.699, 3.998], [-0.005, 3.768, 0.592], [-1.555, 4.593, 6.679], [-1.596, 4.582, 8.781], [0.004, 3.678, 9.237], [0.146, 3.662, 5.89], [3.178, 1.824, 1.351], [3.157, 1.712, 3.463], [4.762, 0.891, 4.086], [4.792, 0.822, 0.578], [3.167, 1.831, 6.68], [3.166, 1.833, 8.601], [4.766, 0.904, 9.149], [4.737, 0.889, 6.081], [1.578, 4.602, 1.292], [1.463, 4.638, 3.265], [3.169, 3.705, 4.039], [3.196, 3.785, 0.631], [1.578, 4.581, 6.682], [1.566, 4.581, 8.583], [3.153, 3.679, 9.218], [3.057, 3.605, 6.157], [-0.014, 1.833, 11.916], [0.035, 1.859, 14.059], [1.597, 0.894, 14.565], [1.569, 0.838, 11.049], [-1.582, 4.615, 11.784], [-1.466, 4.683, 13.79], [-0.014, 3.712, 14.504], [0.002, 3.76, 11.115], [3.184, 1.82, 11.861], [3.142, 1.715, 13.976], [4.761, 0.902, 14.573], [4.782, 0.817, 11.012], [1.567, 4.612, 11.803], [1.452, 4.642, 13.785], [3.183, 3.72, 14.521], [3.165, 3.777, 11.132], [0.007, 1.845, 17.042], [0.041, 1.863, 18.945], [1.59, 0.917, 19.567], [1.589, 0.897, 16.476], [0.007, 1.833, 22.037], [0.007, 1.831, 23.908], [1.596, 0.912, 24.549], [1.589, 0.915, 21.454], [-1.578, 4.597, 17.114], [-1.576, 4.594, 19.002], [-0.005, 3.666, 19.588], [-0.045, 3.672, 16.422], [-1.596, 4.589, 22.023], [-1.626, 4.574, 23.908], [-0.003, 3.672, 24.527], [-0.003, 3.666, 21.47], [3.169, 1.818, 17.097], [3.143, 1.842, 18.979], [4.778, 0.926, 19.574], [4.768, 0.944, 16.525], [3.176, 1.839, 22.033], [3.178, 1.873, 23.917], [4.772, 0.918, 24.535], [4.775, 0.918, 21.515], [1.566, 4.586, 17.116], [1.58, 4.55, 19.046], [3.19, 3.665, 19.555], [3.217, 3.656, 16.643], [1.597, 4.58, 22.031], [1.629, 4.568, 23.921], [3.188, 3.669, 24.526], [3.186, 3.667, 21.445], [0.008, 1.842, 27.052], [0.041, 1.869, 28.936], [1.591, 0.903, 29.497], [1.596, 0.915, 26.508], [-1.594, 4.583, 27.043], [-1.591, 4.582, 28.931], [-0.005, 3.686, 29.533], [-0.034, 3.653, 26.471], [3.183, 1.85, 27.051], [3.15, 1.875, 28.946], [4.783, 0.914, 29.505], [4.776, 0.958, 26.491], [1.603, 4.578, 27.037], [1.6, 4.541, 28.974], [3.196, 3.693, 29.556], [3.226, 3.65, 26.415]]}, "run_times": ["r²SCAN+rVV10 relaxation of the 32-atom cell in our DFT code (32 atoms): 25 s on 16 vCPUs (Intel Xeon).", "HSE06 levels of the 32-atom cell in our DFT code (32 atoms): 52 s on 16 vCPUs (Intel Xeon).", "r²SCAN+rVV10 relaxation of a random cell of 256 atoms in our DFT code, 12 runs (256 atoms): 101 to 282 s each on 32 vCPUs (AMD EPYC, Intel Xeon).", "HSE06 levels of a random cell of 256 atoms in our DFT code, 6 runs (256 atoms): 118 to 309 s each on 32 vCPUs (AMD EPYC, Intel Xeon).", "HSE06 levels of a random cell of 256 atoms in our DFT code, 6 runs (256 atoms): 14 to 23 s each on one H100."]}